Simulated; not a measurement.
{"material": "amorphous SiO₂/largely crystalline HfO₂ with an oxide layer of 50% Li and 50% Mg", "family": "dipole layers between amorphous silica and largely crystalline hafnia", "design": {"dopant": "Li", "codopant": "Mg", "share": 50}, "added_cations_1e14_per_cm2": {"Li": 3.63, "Mg": 3.63}, "method": "Learned potentials made this structure. NEP89 quenched the two films, and PET-MAD relaxed them, and then, with every mass set to 25 u, melted the middle of the stack at 5000 K, held it at 3200 K for 4.5 ps, cooled it to 1400 K in 9 ps and then to 100 K, and relaxed it. r²SCAN at 500 eV (PAW, Γ point, dipole correction) then relaxed it for up to 12 steps, towards 0.12 eV/Å. Atoms tagged 0 stayed where the potentials put them, and those tagged 2 moved as one body. The undoped stacks' and crystalline oxides' values were calculated beforehand in the DFT code, with the same PAW files. A threshold shift is the vacuum step of a blank, which is the same stack with a layer of HfO₂, less this stack's.", "check_against_measurements": "This method missed its check: for six elements, differences between mean shifts were 0.32 V off, where 0.25 was allowed and predicting no change gives 0.44. That supports a large change's direction, and not its size. The other quantities are unchecked. No measured shift was compared for Li.", "limits": "There is no silicon channel, gate metal or fixed charge, and the layer was put at the interface by hand. The potentials have no explicit long-range electrostatics. PET-MAD's energies favour large dipoles more than r²SCAN's do, so it probably exaggerates differences between layers. The slab's free faces can set its gap. The melt's height is fixed by an assumed volume for each oxide, which the added thickness mostly repeats.", "note": "This is one small glass. Its step scatters from glass to glass by 0.6 to 1.2 V, depending on the layer, so only the mean of many is a prediction. A state's shares are as the DFT code divides it among the atoms, and another division would give other shares.", "zero_of_the_shifts": "The blank only adds HfO₂ to HfO₂, which should shift nothing, yet its vacuum step lies 0.26 ± 0.05 V from that of the stack with no layer, for an unknown cause. So the zero of these shifts is unsure by about that much, and those from the blank were mostly more negative than the measured ones.", "threshold_shift_of_all_cells_V": {"mean": -0.678, "standard_error": 0.085, "cells": 128, "mean_from_the_stack_with_no_layer": -0.414}, "r2SCAN": {"vacuum_step_hafnia_less_silica_eV": -0.236, "slab_gap_eV": 4.142, "highest_filled_state_shares": {"O": 0.95, "Si": 0.0, "Hf": 0.05, "Mg": 0.0, "Li": 0.0}, "lowest_empty_state_shares": {"O": 0.66, "Si": 0.28, "Hf": 0.0, "Mg": 0.04, "Li": 0.01}, "threshold_shift_V": -1.041, "largest_force_left_eV_per_angstrom": 0.119, "dopants": {"Li": {"effective_coordination_number": 3.28, "oxygen_bond_angstrom": 1.991, "share_of_its_oxygens_on_Si": 0.54, "share_of_its_oxygens_on_Hf": 0.62}, "Mg": {"effective_coordination_number": 4.1, "oxygen_bond_angstrom": 2.019, "share_of_its_oxygens_on_Si": 0.57, "share_of_its_oxygens_on_Hf": 0.43}}, "Si_O_Si_bridges": 42, "oxygens_on_one_Si": 12, "O_O_bonds": 0}, "structure_from_the_learned_potentials": {"cell_angstrom": [10.5, 10.5, 28.0], "elements": "O O O O O O Si O Si Si Si O O O O O Si Si Si O O O O O O Si Si Si O O O Si O O O O Si O O O O Si O O O O Si Si O O Si Si O O Si O O O O O Si Si Si Si O O O Si O O O Si O O Hf O O Hf Hf Hf O O O Hf O O O O Hf O O O Hf O O Hf O O O O Hf O Hf O O Hf O O O O O O Hf Hf Hf O Hf Hf O O O Hf Hf O Hf O O O Hf O Hf O O O O O O O O Hf Hf O O Hf Mg Li Mg O O Mg Li O Li Li O Mg O O", "tags": "01000110010010111010110110011101111010000110111101110000110000011010101022221112112112212212212122211122122221112211111112221112121121212122221111111111111111", "positions_angstrom": [[2.609, 7.785, 8.435], [7.01, 9.885, 9.982], [5.663, 5.964, 8.652], [4.306, 8.141, 6.487], [8.296, 1.01, 6.324], [9.744, 10.271, 13.316], [7.472, 2.725, 13.505], [8.242, 5.737, 7.647], [5.286, 4.387, 8.586], [9.214, 5.301, 13.874], [10.488, 8.053, 6.601], [6.395, 3.799, 7.576], [1.805, 2.905, 13.1], [2.153, 3.563, 5.867], [5.387, 3.73, 10.093], [1.304, 9.717, 9.722], [2.359, 3.808, 11.922], [8.825, 5.439, 6.161], [1.248, 8.118, 9.284], [3.838, 4.085, 7.924], [4.717, 0.675, 10.458], [2.159, 3.424, 10.338], [0.274, 1.742, 6.157], [6.459, 3.669, 12.579], [5.106, 10.168, 12.904], [6.728, 1.001, 6.654], [0.624, 3.317, 6.401], [2.076, 8.514, 14.864], [7.842, 7.344, 9.864], [9.481, 9.662, 10.476], [6.477, 1.127, 8.282], [5.774, 0.168, 9.384], [1.556, 5.263, 12.086], [7.768, 8.959, 12.186], [4.381, 2.198, 12.289], [6.797, 8.0, 7.671], [0.695, 3.317, 9.592], [1.538, 8.068, 6.083], [9.853, 0.628, 8.351], [2.889, 5.972, 6.412], [6.051, 10.086, 6.23], [0.235, 5.79, 11.274], [0.268, 1.8, 10.193], [4.785, 4.361, 5.507], [2.603, 0.253, 12.309], [10.348, 4.568, 10.253], [4.148, 0.585, 11.987], [10.483, 0.226, 9.744], [9.567, 6.902, 5.863], [8.869, 3.652, 13.595], [8.157, 10.28, 13.128], [8.031, 8.841, 10.593], [9.976, 4.324, 5.831], [4.895, 9.647, 8.551], [7.15, 6.618, 8.464], [6.222, 2.207, 5.67], [1.742, 7.609, 16.195], [0.827, 7.162, 10.557], [7.487, 4.775, 5.398], [0.604, 3.731, 7.955], [3.409, 4.463, 6.39], [5.507, 8.925, 7.233], [6.265, 3.812, 5.956], [5.118, 3.523, 11.697], [1.788, 7.82, 13.404], [0.049, 7.833, 8.253], [6.914, 2.34, 14.957], [2.859, 7.511, 6.851], [1.373, 9.931, 14.679], [9.984, 9.557, 6.252], [7.772, 1.336, 12.657], [9.77, 0.587, 6.744], [9.013, 3.806, 20.588], [2.02, 9.057, 20.595], [7.263, 10.471, 21.073], [3.763, 1.411, 22.602], [0.23, 5.108, 18.93], [3.832, 0.949, 17.227], [1.881, 3.906, 18.47], [5.515, 2.558, 22.176], [3.878, 7.845, 18.039], [7.247, 5.074, 19.061], [3.769, 9.102, 22.553], [0.514, 1.091, 17.097], [9.152, 0.129, 16.889], [2.016, 6.336, 20.785], [7.266, 6.662, 22.598], [0.326, 7.738, 18.4], [7.265, 5.221, 21.072], [2.016, 3.808, 20.591], [8.9, 5.267, 17.007], [5.518, 3.804, 20.589], [3.764, 10.47, 21.077], [7.266, 7.81, 18.154], [9.015, 9.055, 20.592], [7.477, 6.663, 16.356], [0.266, 6.662, 22.6], [5.514, 1.084, 20.788], [7.265, 1.412, 22.598], [0.816, 2.026, 15.399], [0.206, 6.272, 16.894], [1.771, 4.977, 16.83], [9.014, 2.559, 22.173], [3.766, 3.853, 22.547], [4.0, 0.88, 15.177], [2.017, 7.806, 22.178], [2.015, 1.085, 20.787], [0.264, 1.413, 22.6], [3.767, 6.66, 22.598], [4.831, 2.659, 17.165], [9.573, 5.964, 12.371], [3.738, 4.737, 18.921], [0.265, 10.472, 21.076], [3.766, 5.221, 21.072], [9.056, 9.075, 18.306], [7.401, 9.986, 14.555], [5.626, 4.051, 18.353], [4.176, 6.739, 16.217], [7.352, 2.746, 17.95], [2.114, 10.206, 17.06], [5.886, 7.832, 15.726], [5.516, 7.808, 22.174], [2.015, 2.558, 22.176], [0.264, 9.103, 22.551], [5.695, 9.02, 18.486], [3.909, 10.283, 18.954], [5.707, 5.509, 16.902], [9.015, 1.082, 20.785], [2.038, 8.814, 18.45], [5.514, 9.056, 20.589], [5.362, 9.754, 14.839], [7.328, 10.211, 18.973], [5.516, 6.333, 20.783], [10.412, 2.675, 18.128], [7.263, 9.104, 22.548], [9.18, 7.874, 16.445], [7.265, 3.855, 22.55], [5.688, 10.357, 16.875], [0.262, 3.854, 22.547], [0.265, 5.222, 21.073], [9.016, 7.808, 22.177], [9.016, 6.334, 20.786], [0.294, 10.23, 18.929], [8.867, 3.906, 18.494], [2.241, 1.199, 14.195], [10.388, 2.37, 13.78], [2.875, 6.238, 13.178], [7.919, 6.018, 14.495], [3.709, 8.525, 15.025], [7.353, 1.223, 16.689], [9.318, 9.477, 15.272], [2.309, 2.074, 17.886], [5.111, 2.761, 15.284], [1.365, 4.024, 15.175], [0.003, 5.433, 14.844], [0.992, 9.573, 12.732], [3.615, 5.633, 14.776], [3.866, 4.559, 12.058]]}, "structure_after_r2SCAN": {"cell_angstrom": [10.5, 10.5, 28.0], "elements": "O O O O O O Si O Si Si Si O O O O O Si Si Si O O O O O O Si Si Si O O O Si O O O O Si O O O O Si O O O O Si Si O O Si Si O O Si O O O O O Si Si Si Si O O O Si O O O Si O O Hf O O Hf Hf Hf O O O Hf O O O O Hf O O O Hf O O Hf O O O O Hf O Hf O O Hf O O O O O O Hf Hf Hf O Hf Hf O O O Hf Hf O Hf O O O Hf O Hf O O O O O O O O Hf Hf O O Hf Mg Li Mg O O Mg Li O Li Li O Mg O O", "tags": "01000110010010111010110110011101111010000110111101110000110000011010101022221112112112212212212122211122122221112211111112221112121121212122221111111111111111", "positions_angstrom": [[2.609, 7.785, 8.435], [6.971, 9.839, 10.016], [5.663, 5.964, 8.652], [4.306, 8.141, 6.487], [8.296, 1.01, 6.324], [10.091, 10.358, 13.024], [7.807, 2.84, 13.367], [8.242, 5.737, 7.647], [5.286, 4.387, 8.586], [9.52, 5.414, 13.831], [10.488, 8.053, 6.601], [6.395, 3.799, 7.576], [2.063, 2.999, 12.983], [2.153, 3.563, 5.867], [5.514, 3.708, 10.047], [1.345, 9.773, 9.694], [2.567, 3.903, 11.798], [8.825, 5.439, 6.161], [1.26, 8.174, 9.262], [3.838, 4.085, 7.924], [4.777, 0.791, 10.408], [2.285, 3.462, 10.242], [0.274, 1.742, 6.157], [6.772, 3.783, 12.445], [5.448, 10.244, 12.789], [6.728, 1.001, 6.654], [0.624, 3.317, 6.401], [2.491, 8.675, 14.747], [7.843, 7.336, 9.857], [9.492, 9.639, 10.323], [6.477, 1.127, 8.282], [5.793, 0.166, 9.378], [1.808, 5.372, 11.969], [7.968, 9.024, 12.173], [4.732, 2.263, 12.344], [6.797, 8.0, 7.671], [0.779, 3.344, 9.585], [1.538, 8.068, 6.083], [9.853, 0.628, 8.351], [2.889, 5.972, 6.412], [6.051, 10.086, 6.23], [0.421, 5.856, 11.243], [0.335, 1.834, 10.17], [4.785, 4.361, 5.507], [2.893, 0.367, 12.318], [10.494, 4.617, 10.263], [4.425, 0.684, 11.99], [10.508, 0.261, 9.736], [9.567, 6.902, 5.863], [9.194, 3.772, 13.488], [8.492, 10.388, 12.994], [8.071, 8.838, 10.572], [9.976, 4.324, 5.831], [4.895, 9.647, 8.551], [7.15, 6.618, 8.464], [6.222, 2.207, 5.67], [2.231, 7.758, 16.075], [0.924, 7.249, 10.545], [7.487, 4.775, 5.398], [0.604, 3.731, 7.955], [3.409, 4.463, 6.39], [5.507, 8.925, 7.233], [6.265, 3.812, 5.956], [5.372, 3.581, 11.671], [2.222, 7.958, 13.292], [0.049, 7.833, 8.253], [7.264, 2.464, 14.822], [2.859, 7.511, 6.851], [1.644, 10.023, 14.6], [9.984, 9.557, 6.252], [8.103, 1.451, 12.514], [9.77, 0.587, 6.744], [9.505, 4.11, 20.43], [2.512, 9.361, 20.437], [7.755, 10.775, 20.916], [4.255, 1.715, 22.444], [0.722, 5.403, 18.758], [4.285, 1.208, 17.082], [2.367, 4.169, 18.316], [6.007, 2.862, 22.018], [4.345, 8.12, 17.915], [7.722, 5.353, 18.898], [4.261, 9.406, 22.395], [0.958, 1.331, 17.037], [9.614, 0.36, 16.756], [2.508, 6.639, 20.628], [7.758, 6.966, 22.44], [0.801, 8.016, 18.258], [7.757, 5.525, 20.914], [2.508, 4.112, 20.433], [9.356, 5.509, 16.883], [6.01, 4.108, 20.431], [4.256, 10.774, 20.919], [7.745, 8.079, 18.058], [9.507, 9.359, 20.434], [7.908, 6.892, 16.284], [0.758, 6.966, 22.442], [6.006, 1.388, 20.63], [7.757, 1.716, 22.44], [1.179, 2.204, 15.29], [0.654, 6.497, 16.797], [2.225, 5.183, 16.648], [9.506, 2.863, 22.015], [4.258, 4.157, 22.389], [4.392, 1.093, 15.041], [2.509, 8.11, 22.02], [2.508, 1.389, 20.629], [0.756, 1.717, 22.442], [4.259, 6.964, 22.44], [5.295, 2.91, 17.033], [9.791, 6.097, 12.334], [4.211, 5.032, 18.758], [0.757, 10.776, 20.918], [4.258, 5.525, 20.914], [9.52, 9.324, 18.162], [7.836, 10.17, 14.467], [6.095, 4.31, 18.214], [4.592, 6.964, 16.091], [7.824, 3.007, 17.802], [2.572, 10.449, 16.918], [6.312, 8.086, 15.656], [6.008, 8.111, 22.016], [2.507, 2.862, 22.018], [0.756, 9.407, 22.393], [6.16, 9.28, 18.344], [4.39, 10.57, 18.809], [6.147, 5.765, 16.785], [9.507, 1.386, 20.627], [2.52, 9.081, 18.324], [6.006, 9.36, 20.431], [5.79, 9.953, 14.744], [7.794, 10.501, 18.801], [6.008, 6.637, 20.625], [10.894, 2.944, 18.04], [7.755, 9.408, 22.39], [9.637, 8.092, 16.313], [7.757, 4.159, 22.392], [6.129, 10.611, 16.736], [0.754, 4.158, 22.389], [0.757, 5.526, 20.915], [9.508, 8.111, 22.019], [9.508, 6.638, 20.628], [0.771, 10.505, 18.791], [9.329, 4.154, 18.358], [2.556, 1.315, 14.142], [10.754, 2.55, 13.667], [3.192, 6.313, 13.07], [8.236, 6.132, 14.456], [4.117, 8.769, 14.915], [7.79, 1.428, 16.612], [9.863, 9.714, 15.134], [2.77, 2.338, 17.725], [5.492, 2.938, 15.137], [1.689, 4.155, 15.088], [0.364, 5.551, 14.717], [1.351, 9.655, 12.634], [4.13, 5.863, 14.614], [4.089, 4.607, 11.955]]}, "run_times": ["melt and quench of 2 cells with the learned potential PET-MAD, 64 runs (158 atoms): 2,810 to 4,881 s each on 4 vCPUs (AMD EPYC, Intel Xeon).", "r²SCAN relaxation, 128 runs (158 atoms): 86 to 916 s each on 16 vCPUs (AMD EPYC, Intel Xeon).", "HSE06 single point, 4 runs (158 atoms): 367 to 1,049 s each on 16 vCPUs (AMD EPYC, Intel Xeon)."]}